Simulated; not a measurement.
{"series": "Ir(CH2CHCH2)2(CH2CHCH)* → Ir(CH2CHCH2)2* + CH2CHCH*, on the clean faces of conductors", "what_changes": "the face", "about": "These values are gathered from the members' own records, and the series may have further members that aren't given here. A pair of members is compared in the methods that have both. The methods disagree on it if two put it in opposite orders, each by more than any stated margin, and it's otherwise too close to tell if one is within that margin. Signs are counted likewise. A percentage is null where the mean size is within the margin. Agreement between methods doesn't show that they're right.", "quantities": [{"quantity": "the reaction's energy, in eV", "methods_and_checks": ["Plane-wave PAW DFT. rev-vdW-DF2 made the structures and vibrations, from starts that learned potentials proposed, and r²SCAN+rVV10, optB88-vdW and RPBE are single points on those structures. optB88-vdW is close kin to rev-vdW-DF2, so their agreement shows little, and RPBE has no dispersion, so it binds large fragments too weakly. A star marks what is adsorbed. Each fragment is alone in its cell on a clean face, where a film that grows is crowded and rough. Energies are electronic, with no zero-point energy unless they say so. Against 9 binding energies of H, O and small molecules on Ru, Rh and Ir, derived from measurements, the mean absolute error was 0.33 eV (29% of the mean size) in rev-vdW-DF2, 0.49 (43%) in r²SCAN+rVV10, 0.33 (29%) in optB88-vdW and 0.29 (25%) in RPBE. In rev-vdW-DF2, all of them were too strong. RPBE's error is mostly that of NH₃ and two alkanes, which it binds too weakly or not at all. In rev-vdW-DF2, 7 differences between them of over 0.2 eV (0.61 on average) were 25% off, and 100% had the right sign. So rev-vdW-DF2 missed our pass mark (0.2 eV and 25%, with differences under 50% off and 85% right in sign). Trends between faces are barely tested. No measured case had a halogen, a precursor or a large ligand, or was on Mo or a compound. In all 26 whole reactions that were checked against tabulated enthalpies (of metal halides, carbonyls and RuO₄), all four methods put the way from the gaseous precursor to the film too far uphill, by a mean 1.6 to 1.9 eV a molecule (47% to 57% of the mean size). Their spread doesn't show this error, and how it's shared among the steps is unknown."], "members": [{"member": "Ir(100)", "rev-vdW-DF2": -0.7, "r²SCAN+rVV10": -0.86, "optB88-vdW": -0.66, "RPBE": -0.7}, {"member": "Ir(111)", "rev-vdW-DF2": -0.5, "r²SCAN+rVV10": -0.6, "optB88-vdW": -0.48, "RPBE": -0.7}, {"member": "Ir(211)", "rev-vdW-DF2": -0.72, "r²SCAN+rVV10": -0.81, "optB88-vdW": -0.75, "RPBE": -1.04}, {"member": "IrAl(110)", "note": "Ir(CH2CHCH2)2* is 0.10 eV higher in rev-vdW-DF2 in the lowest pose found with no bond past the usual limit.", "rev-vdW-DF2": 0.51, "r²SCAN+rVV10": 0.52, "optB88-vdW": 0.46, "RPBE": 0.14}, {"member": "IrSi(011)", "rev-vdW-DF2": -0.68, "r²SCAN+rVV10": -0.76, "optB88-vdW": -0.62, "RPBE": -0.68}], "agreement": {"margin": 0.05, "all methods but RPBE": {"on_each_member's_sign": {"agree": 5, "disagree": 0}, "on_each_pair's_order": {"agree": 7, "disagree": 0, "too_close_to_tell": 3}}, "all methods": {"on_each_member's_sign": {"agree": 5, "disagree": 0}, "on_each_pair's_order": {"agree": 5, "disagree": 0, "too_close_to_tell": 5}}, "r²SCAN+rVV10 against rev-vdW-DF2": {"on_each_member's_sign": {"agree": 5, "disagree": 0}, "on_each_pair's_order": {"agree": 7, "disagree": 0, "too_close_to_tell": 3}, "mean_difference": -0.084, "mean_absolute_difference_as_percent_of_the_mean_size": 14.1, "mean_absolute_difference_in_changes_between_members_as_percent_of_their_mean_size": 13.5}, "optB88-vdW against rev-vdW-DF2": {"on_each_member's_sign": {"agree": 5, "disagree": 0}, "on_each_pair's_order": {"agree": 7, "disagree": 0, "too_close_to_tell": 3}, "mean_difference": 0.008, "mean_absolute_difference_as_percent_of_the_mean_size": 6.4, "mean_absolute_difference_in_changes_between_members_as_percent_of_their_mean_size": 10.9}, "RPBE against rev-vdW-DF2": {"on_each_member's_sign": {"agree": 5, "disagree": 0}, "on_each_pair's_order": {"agree": 5, "disagree": 0, "too_close_to_tell": 5}, "mean_difference": -0.178, "mean_absolute_difference_as_percent_of_the_mean_size": 28.6, "mean_absolute_difference_in_changes_between_members_as_percent_of_their_mean_size": 39.8}}}, {"quantity": "the barrier, as the rise from the reactants to the highest of them, the top and the products, in eV", "methods_and_checks": ["Plane-wave PAW DFT. rev-vdW-DF2 made the structures and vibrations, from starts that learned potentials proposed, and r²SCAN+rVV10, optB88-vdW and RPBE are single points on those structures. optB88-vdW is close kin to rev-vdW-DF2, so their agreement shows little, and RPBE has no dispersion, so it binds large fragments too weakly. A star marks what is adsorbed. Each fragment is alone in its cell on a clean face, where a film that grows is crowded and rough. Energies are electronic, with no zero-point energy unless they say so. Against 15 barriers of small molecules on Ru, Rh, Ir and NiAl, derived from measurements (three are those of functionals that match molecular beams, one of them RPBE), the mean absolute error was 0.41 eV (46% of the mean size) in rev-vdW-DF2, 0.50 (55%) in r²SCAN+rVV10, 0.35 (39%) in optB88-vdW and 0.16 (18%) in RPBE. On average rev-vdW-DF2 put the 7 from the gas 0.56 eV (77%) too low, the 5 splittings on the surface 0.29 eV (31%) too low and the 3 recombinations 0.28 eV (22%) too high. In rev-vdW-DF2, 29 differences between them of over 0.2 eV (0.87 on average) were 58% off, and 86% had the right sign. So rev-vdW-DF2 missed our pass mark (0.2 eV and 25%, with differences under 50% off and 85% right in sign). RPBE met it. Trends between faces are barely tested. No measured case had a halogen, a precursor or a large ligand, or was on Mo or a silicide. In all 26 whole reactions that were checked against tabulated enthalpies (of metal halides, carbonyls and RuO₄), all four methods put the way from the gaseous precursor to the film too far uphill, by a mean 1.6 to 1.9 eV a molecule (47% to 57% of the mean size). Their spread doesn't show this error, and how it's shared among the steps is unknown."], "members": [{"member": "Ir(100)", "rev-vdW-DF2": 0.34, "r²SCAN+rVV10": 0.33, "optB88-vdW": 0.31, "RPBE": 0.27}, {"member": "Ir(111)", "rev-vdW-DF2": 0.45, "r²SCAN+rVV10": 0.52, "optB88-vdW": 0.31, "RPBE": 0.19}, {"member": "Ir(211)", "rev-vdW-DF2": 0.2, "r²SCAN+rVV10": 0.2, "optB88-vdW": 0.18, "RPBE": 0.14}, {"member": "IrAl(110)", "note": "Ir(CH2CHCH2)2* is 0.10 eV higher in rev-vdW-DF2 in the lowest pose found with no bond past the usual limit. ", "rev-vdW-DF2": 1.0, "r²SCAN+rVV10": 1.09, "optB88-vdW": 0.89, "RPBE": 0.81}, {"member": "IrSi(011)", "rev-vdW-DF2": 0.85, "r²SCAN+rVV10": 0.82, "optB88-vdW": 0.99, "RPBE": 1.08}], "agreement": {"margin": 0.05, "all methods but RPBE": {"on_each_member's_sign": {"agree": 5, "disagree": 0}, "on_each_pair's_order": {"agree": 8, "disagree": 1, "too_close_to_tell": 1}}, "all methods": {"on_each_member's_sign": {"agree": 5, "disagree": 0}, "on_each_pair's_order": {"agree": 7, "disagree": 2, "too_close_to_tell": 1}}, "r²SCAN+rVV10 against rev-vdW-DF2": {"on_each_member's_sign": {"agree": 5, "disagree": 0}, "on_each_pair's_order": {"agree": 10, "disagree": 0}, "mean_difference": 0.024, "mean_absolute_difference_as_percent_of_the_mean_size": 7.0, "mean_absolute_difference_in_changes_between_members_as_percent_of_their_mean_size": 15.2}, "optB88-vdW against rev-vdW-DF2": {"on_each_member's_sign": {"agree": 5, "disagree": 0}, "on_each_pair's_order": {"agree": 8, "disagree": 1, "too_close_to_tell": 1}, "mean_difference": -0.032, "mean_absolute_difference_as_percent_of_the_mean_size": 15.5, "mean_absolute_difference_in_changes_between_members_as_percent_of_their_mean_size": 30.8}, "RPBE against rev-vdW-DF2": {"on_each_member's_sign": {"agree": 5, "disagree": 0}, "on_each_pair's_order": {"agree": 7, "disagree": 2, "too_close_to_tell": 1}, "mean_difference": -0.07, "mean_absolute_difference_as_percent_of_the_mean_size": 28.5, "mean_absolute_difference_in_changes_between_members_as_percent_of_their_mean_size": 52.6}}}]}